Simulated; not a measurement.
{"formula": "RbNdO2", "space_group": "R-3m", "property": "electric field gradients and quadrupole couplings", "method": {"name": "r²SCAN", "program": "our DFT code", "known_error": "In our tests on 74 crystals, 83 quadrupole couplings of various elements lay typically 10% from the measured ones, and within 25% four times in five, though small ones can be far off."}, "notes": ["The gradients are for atoms at rest. Vzz is the tensor's principal value of largest size. A coupling is the size of eQVzz/h, for the isotope's tabulated quadrupole moment Q (Stone, IAEA, INDC(NDS)-0833, 2021).", "Any hyperfine field from the 4f moments of Nd is left out.", "The remaining notes are on the crystal's structure and ground state.", "Nd is calculated as trivalent, with its 4f electrons held in the core, so their moment and levels are left out. Its PAW file is pslibrary's, regenerated with an added f projector that was set by agreement with VASP.", "The gap in r²SCAN is usually too narrow, but the 4f levels that are left out, above all Pr's and Tb's, can really lie inside a wide gap, and make the real one narrower still."], "values": {"sites": {"Rb": {"Vzz_1e21_V_per_m2": -9.63, "asymmetry": 0.0, "Vzz_axis": "along c", "isotope": "87Rb", "quadrupole_coupling_size_MHz": 31.1, "highest_NQR_line_MHz": 15.5}, "Nd": {"Vzz_1e21_V_per_m2": null}, "O": {"Vzz_1e21_V_per_m2": 0.55, "asymmetry": 0.0, "isotope": "17O", "quadrupole_coupling_size_MHz": 0.34, "highest_NQR_line_MHz": 0.102}}}, "structure": {"cell": {"a": 3.647, "c": 19.679}, "sites": [["Rb", "3a", 0, 0, 0], ["Nd", "3b", 0, 0, 0.5], ["O", "6c", 0, 0, 0.2275]], "relaxed_in": "r²SCAN", "starting_structure": "a measured one from the Crystallography Open Database"}, "ground_state": {"method": "r²SCAN", "program": "our DFT code", "energy_above_hull_meV_per_atom": 0, "magnetic_order_without_4f_moments": "none"}, "notes_on_the_results": {"notes": ["In 10²¹ V/m², Vzz comes out as +16.7 (asymmetry 0.00) at Nd. That isn't given as a value, since the 4f electrons are frozen as a round shell, which leaves out their own gradient."]}, "run_times": {"this_property": ["Our DFT code, r²SCAN single point with electric field gradients (4 atoms, 500 k-points): 4 s on 4 vCPUs (AMD EPYC)."]}}